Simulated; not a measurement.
{"material": "ZrBi on GaN(0001)", "family": "contacts to nitride semiconductors", "design": {"semiconductor": "GaN", "face": "(0001)", "contact": "ZrBi"}, "name": "ZrBi on GaN(0001)", "semiconductor": "GaN", "semiconductor_face": "(0001)", "contact": "ZrBi", "contact_structure": "relaxed from COD 8100032", "contact_space_group": "Cmcm", "spin": "none, so any magnetic order is left out", "terminating_element": null, "segregated_element": null, "method": "Periodic cells of alternating semiconductor and contact, each with two interfaces and its own orientation of the contact, which takes the strain. The learned potential PET-MAD chose each cell's endings and arrangement. Our DFT code then relaxed all but the semiconductor's middle in r²SCAN (PAW, 480 eV). A barrier joins r²SCAN's Fermi level to the bulk's HSE06 band edges through the electrostatic potential in that middle, with spin–orbit coupling in the valence edge. It is the named face's, and the interface energy is the mean of that face's and the opposite one's. The interface energy is against the bulk semiconductor and the strained contact, whose strain energy is the learned potential's, at the chemical potentials given, which are in the middle of any range that is left free, and against the pure element for any added atoms. That with no reservoir has each cell at the potentials that favour it least, of those that the two crystals allow. A relaxation has settled once its forces are under 0.12 eV/Å and the next step promises under 0.03 eV, or once they are under 0.35 eV/Å and two steps have gained under 0.03 eV.", "check_against_measurements": {"summary": "This method failed its comparison with measurements on such contacts. Against published electron barriers of 13 contacts on GaN and AlN, it was 1.16 eV off (root mean square), though studies of n-type and p-type layers differ by more than that among themselves. Within one study, the difference between two contacts was 1.00 eV off, which is worse than the 0.42 eV of predicting none. AlGaN₂, BN, most compounds and interface energies are unchecked. That comparison came before the search was made to favour stoichiometric faces, and a rerun of most of its cases was still worse than predicting none. The calculated gaps of GaN and AlN are 3.15 and 5.61 eV, against a measured 3.43 (Liu et al., MRS Proceedings) and 6.02 (Physical Review B 82, 075208, 2010). So these values are this method's, and aren't known to be a real contact's.", "properties": {}}, "notes": ["with one cell, the barrier is that of the arrangement found, and another search could give a different one", "on this polar face the barrier is rough, as the potential's slope in the semiconductor's middle is followed in a straight line to the face", "every interface is clean and at 0 K; the search lets the outer 3 to 4 Å of each crystal mix, which for a reactive metal can take up most or all of the contact, as that may be only 11 Å thick", "the search is short and can miss the lowest arrangement, and the barriers have no image lowering or band bending", "the k-mesh is shifted to leave out the zone's centre, so states at a band's very edge aren't sampled; a negative barrier means that the Fermi level lies in the band, and its size is rough", "VASP supplied the band edges' small steps from the k-mesh to the true extrema, and the spin–orbit shift", "in choosing the cells, any more or less N than a stoichiometric face has was priced at whichever end of the semiconductor's range of chemical potentials favours it least", "the search could add or remove outer atoms, so the element that meets the contact needn't be the one that usually ends this face"], "electron_barrier_eV": 0.54, "hole_barrier_eV": 2.61, "hse06_band_gap_eV": 3.15, "interface_energy_J_per_m2": 1.19, "interface_energy_with_no_reservoir_J_per_m2": 1.48, "values_are": "means over the cells", "cells_without_a_result": 0, "barrier_standard_error_eV": 0.27, "barrier_standard_error_is": "from the 0.27 eV by which such a contact's cells usually scatter", "chemical_potentials_against_the_elements_eV": {"Ga": -0.65, "N": -0.65, "Zr": -0.48, "Bi": -0.48}, "cells": [{"contact_face": "(001)", "contact_strains_percent": [4.3, -6.5], "area_angstrom2": 61.6, "formula": "Bi18Ga61N63Zr20", "electron_barrier_eV": 0.54, "hole_barrier_eV": 2.61, "interface_energy_J_per_m2": 1.19, "rough_electron_barrier_at_the_opposite_face_eV": 0.48, "depth_of_the_deepest_atom_whose_bonding_differs_from_the_bulks_angstrom": 5.2, "k_mesh": [6, 2, 1], "largest_force_eV_per_angstrom": 0.106, "relaxation_settled": true, "thickest_mixed_layer_angstrom": 0.4, "contact_atoms": 38, "contact_atoms_over_3.6_angstrom_from_the_semiconductors": 24, "structure_from_the_learned_potential": {"lattice_angstrom": [[0.0, 5.523, 0.0], [-11.159, -2.761, 0.0], [-0.67, -0.082, 39.049]], "species": ["Zr", "Zr", "Zr", "Bi", "Bi", "Bi", "Bi", "Bi", "Bi", "Zr", "Zr", "Zr", "N", "N", "N", "N", "N", "N", "N", "Zr", "Ga", "Ga", "Ga", "Ga", "Ga", "Ga", "N", "N", "N", "N", "N", "N", "N", "Ga", "Ga", "Ga", "Ga", "Ga", "Ga", "Ga", "N", "N", "N", "N", "N", "N", "N", "Ga", "Ga", "Ga", "Ga", "Ga", "Ga", "Ga", "N", "N", "N", "N", "N", "N", "N", "Ga", "Ga", "Ga", "Ga", "Ga", "Ga", "Ga", "N", "N", "N", "N", "N", "N", "N", "Ga", "Ga", "Ga", "Ga", "Ga", "Ga", "Ga", "N", "N", "N", "N", "N", "N", "N", "Ga", "Ga", "Ga", "Ga", "Ga", "Ga", "Ga", "N", "N", "N", "N", "N", "N", "N", "Ga", "Ga", "Ga", "Ga", "Ga", "Ga", "Ga", "N", "N", "N", "N", "Ga", "Ga", "Ga", "N", "Ga", "Ga", "Ga", "Ga", "N", "N", "N", "N", "N", "Ga", "N", "N", "Ga", "Zr", "Ga", "Ga", "Ga", "N", "Ga", "N", "Zr", "Zr", "Bi", "Bi", "Zr", "Bi", "Zr", "Zr", "Zr", "Bi", "Bi", "Bi", "Bi", "Bi", "Bi", "Zr", "Zr", "Zr", "Zr", "Zr", "Zr", "Bi", "Bi", "Bi"], "cartesian_positions_angstrom": [[-5.04, 3.566, -16.054], [-1.382, 4.414, -15.989], [-8.781, 2.693, -15.914], [-7.708, -0.093, -15.172], [-0.252, 1.51, -15.102], [-3.971, 0.714, -14.983], [-10.555, 1.369, -13.628], [-2.947, 3.415, -13.635], [-6.485, 3.168, -13.502], [-1.59, 0.869, -12.346], [-9.429, -1.62, -12.546], [-7.827, 0.862, -12.324], [-2.952, 0.098, -10.87], [0.005, 0.122, -10.81], [-8.114, 2.74, -10.774], [-9.494, -0.045, -10.745], [-6.566, 0.126, -10.751], [-1.535, 2.657, -10.743], [-4.785, 2.706, -10.574], [-4.756, -0.847, -10.349], [-9.652, 1.819, -10.056], [-3.159, 1.889, -10.016], [-1.504, 4.498, -10.124], [-11.12, -0.883, -9.974], [-6.416, 1.933, -10.011], [-7.991, -0.979, -9.954], [-4.771, -0.883, -8.183], [-9.591, 1.824, -8.12], [-1.576, 4.588, -8.17], [-3.173, 1.844, -8.086], [-6.408, 1.856, -8.085], [-11.134, -0.92, -8.063], [-7.963, -0.939, -8.056], [-4.783, 2.784, -7.486], [-1.584, 2.766, -7.443], [-3.167, -0.0, -7.476], [-6.36, 0.011, -7.45], [-11.168, -2.769, -7.448], [-9.557, 0.003, -7.418], [-7.997, 2.743, -7.421], [-9.56, 0.003, -5.495], [-6.369, 0.001, -5.518], [-7.98, 2.757, -5.498], [-3.181, -0.005, -5.535], [-4.782, 2.767, -5.537], [-0.004, -0.003, -5.515], [-1.592, 2.766, -5.511], [-0.0, 1.84, -4.858], [-7.963, -0.919, -4.856], [-9.571, 1.842, -4.848], [-4.775, -0.921, -4.866], [-6.37, 1.844, -4.863], [-1.595, 4.603, -4.856], [-3.191, 1.841, -4.871], [0.0, 1.841, -2.917], [-7.971, -0.92, -2.917], [-9.565, 1.841, -2.917], [-4.783, -0.92, -2.917], [-6.377, 1.841, -2.917], [-1.594, 4.602, -2.917], [-3.188, 1.841, -2.917], [-9.565, 0.0, -2.277], [-6.377, 0.0, -2.277], [-7.971, 2.761, -2.277], [-3.188, 0.0, -2.277], [-4.783, 2.761, -2.277], [0.0, 0.0, -2.277], [-1.594, 2.761, -2.277], [-9.565, 0.0, -0.32], [-6.377, 0.0, -0.32], [-7.971, 2.761, -0.32], [-3.188, 0.0, -0.32], [-4.783, 2.761, -0.32], [0.0, 0.0, -0.32], [-1.594, 2.761, -0.32], [0.0, 1.841, 0.32], [-7.971, -0.92, 0.32], [-9.565, 1.841, 0.32], [-4.783, -0.92, 0.32], [-6.377, 1.841, 0.32], [-1.594, 4.602, 0.32], [-3.188, 1.841, 0.32], [0.0, 1.841, 2.277], [-7.971, -0.92, 2.277], [-9.565, 1.841, 2.277], [-4.783, -0.92, 2.277], [-6.377, 1.841, 2.277], [-1.594, 4.602, 2.277], [-3.188, 1.841, 2.277], [-9.565, 0.0, 2.917], [-6.377, 0.0, 2.917], [-7.971, 2.761, 2.917], [-3.188, 0.0, 2.917], [-4.783, 2.761, 2.917], [0.0, 0.0, 2.917], [-1.594, 2.761, 2.917], [-9.57, 0.034, 4.89], [-6.379, -0.019, 4.892], [-7.938, 2.793, 4.859], [-3.203, -0.018, 4.891], [-4.77, 2.739, 4.893], [-0.036, 0.024, 4.864], [-1.6, 2.745, 4.888], [0.007, 1.868, 5.508], [-7.992, -0.889, 5.519], [-9.568, 1.898, 5.543], [-4.786, -0.946, 5.525], [-6.364, 1.818, 5.48], [-1.615, 4.577, 5.49], [-3.181, 1.813, 5.537], [-4.778, -0.995, 7.493], [-3.192, 1.761, 7.512], [-1.531, 4.5, 7.491], [0.024, 1.767, 7.524], [0.191, 5.345, 7.697], [-8.207, 2.572, 7.671], [-4.836, 2.673, 8.094], [-6.461, 1.748, 7.476], [-3.146, -0.102, 8.144], [-6.372, -0.1, 8.147], [-1.587, 2.659, 8.192], [-9.613, -0.17, 8.367], [-8.029, -0.99, 7.574], [-9.58, 1.776, 8.786], [-3.16, -0.157, 10.09], [-4.826, 2.602, 10.027], [-1.62, 2.572, 10.185], [-6.198, 1.6, 10.901], [-6.307, -0.154, 10.124], [-9.733, -0.367, 10.4], [-9.614, 1.64, 10.659], [-7.923, -1.056, 11.073], [-3.258, 1.671, 10.683], [-4.697, -1.154, 10.966], [-0.194, 1.619, 11.087], [-7.908, 2.419, 11.292], [-1.927, 4.313, 11.207], [-11.177, 2.454, 11.398], [-0.177, 4.765, 13.457], [-7.188, 2.608, 13.553], [-4.642, 1.032, 13.39], [-8.425, -0.07, 13.773], [-3.51, 3.777, 13.626], [-1.018, 2.026, 13.804], [-6.116, -0.367, 15.758], [-2.538, 0.495, 15.813], [-9.977, -1.38, 15.865], [-7.339, 2.465, 16.489], [-11.096, 1.486, 16.509], [-3.656, 3.312, 16.534], [-8.291, -0.268, 18.117], [-0.884, 1.555, 18.165], [-4.598, 0.608, 18.2], [-9.467, 2.56, 18.906], [-2.013, 4.397, 18.908], [-5.77, 3.464, 18.907], [-8.408, -0.733, 21.011], [-0.927, 1.116, 21.052], [-4.667, 0.219, 21.126], [-10.938, 1.046, 21.031], [-3.511, 2.879, 20.958], [-7.263, 1.955, 21.01]]}, "structure_relaxed_in_r2scan": {"lattice_angstrom": [[0.0, 5.523, 0.0], [-11.159, -2.761, 0.0], [-0.604, -0.081, 39.045]], "species": ["Zr", "Zr", "Zr", "Bi", "Bi", "Bi", "Bi", "Bi", "Bi", "Zr", "Zr", "Zr", "N", "N", "N", "N", "N", "N", "N", "Zr", "Ga", "Ga", "Ga", "Ga", "Ga", "Ga", "N", "N", "N", "N", "N", "N", "N", "Ga", "Ga", "Ga", "Ga", "Ga", "Ga", "Ga", "N", "N", "N", "N", "N", "N", "N", "Ga", "Ga", "Ga", "Ga", "Ga", "Ga", "Ga", "N", "N", "N", "N", "N", "N", "N", "Ga", "Ga", "Ga", "Ga", "Ga", "Ga", "Ga", "N", "N", "N", "N", "N", "N", "N", "Ga", "Ga", "Ga", "Ga", "Ga", "Ga", "Ga", "N", "N", "N", "N", "N", "N", "N", "Ga", "Ga", "Ga", "Ga", "Ga", "Ga", "Ga", "N", "N", "N", "N", "N", "N", "N", "Ga", "Ga", "Ga", "Ga", "Ga", "Ga", "Ga", "N", "N", "N", "N", "Ga", "Ga", "Ga", "N", "Ga", "Ga", "Ga", "Ga", "N", "N", "N", "N", "N", "Ga", "N", "N", "Ga", "Zr", "Ga", "Ga", "Ga", "N", "Ga", "N", "Zr", "Zr", "Bi", "Bi", "Zr", "Bi", "Zr", "Zr", "Zr", "Bi", "Bi", "Bi", "Bi", "Bi", "Bi", "Zr", "Zr", "Zr", "Zr", "Zr", "Zr", "Bi", "Bi", "Bi"], "cartesian_positions_angstrom": [[-5.097, 3.736, -16.064], [-1.477, 4.528, -16.049], [-8.931, 2.788, -15.96], [-7.976, -0.025, -15.166], [-0.454, 1.611, -15.146], [-4.226, 0.89, -15.067], [-10.615, 1.461, -13.68], [-2.972, 3.509, -13.668], [-6.57, 3.14, -13.608], [-1.587, 0.975, -12.382], [-9.532, -1.546, -12.59], [-7.882, 0.884, -12.314], [-2.952, 0.096, -10.846], [0.009, 0.109, -10.751], [-8.1, 2.722, -10.749], [-9.521, -0.04, -10.738], [-6.575, 0.113, -10.753], [-1.544, 2.668, -10.726], [-4.781, 2.693, -10.526], [-4.753, -0.857, -10.425], [-9.655, 1.827, -10.052], [-3.153, 1.872, -10.006], [-1.505, 4.522, -10.133], [-11.133, -0.889, -9.968], [-6.42, 1.915, -10.013], [-8.001, -0.99, -9.989], [-4.776, -0.88, -8.196], [-9.591, 1.825, -8.093], [-1.583, 4.587, -8.144], [-3.174, 1.844, -8.06], [-6.408, 1.855, -8.069], [-11.141, -0.916, -8.037], [-7.966, -0.937, -8.062], [-4.786, 2.795, -7.507], [-1.587, 2.769, -7.442], [-3.18, -0.006, -7.488], [-6.357, 0.006, -7.471], [-11.175, -2.771, -7.452], [-9.555, 0.001, -7.425], [-7.998, 2.747, -7.432], [-9.559, 0.002, -5.485], [-6.37, -0.0, -5.515], [-7.98, 2.759, -5.49], [-3.187, -0.005, -5.524], [-4.786, 2.771, -5.532], [-0.006, -0.002, -5.502], [-1.594, 2.766, -5.495], [-0.001, 1.84, -4.866], [-7.963, -0.919, -4.865], [-9.572, 1.842, -4.858], [-4.778, -0.922, -4.873], [-6.372, 1.844, -4.877], [-1.6, 4.604, -4.864], [-3.196, 1.841, -4.883], [0.0, 1.841, -2.917], [-7.971, -0.92, -2.917], [-9.565, 1.841, -2.917], [-4.783, -0.92, -2.917], [-6.377, 1.841, -2.917], [-1.594, 4.602, -2.917], [-3.188, 1.841, -2.917], [-9.565, 0.0, -2.277], [-6.377, 0.0, -2.277], [-7.971, 2.761, -2.277], [-3.188, 0.0, -2.277], [-4.783, 2.761, -2.277], [0.0, 0.0, -2.277], [-1.594, 2.761, -2.277], [-9.565, 0.0, -0.32], [-6.377, 0.0, -0.32], [-7.971, 2.761, -0.32], [-3.188, 0.0, -0.32], [-4.783, 2.761, -0.32], [0.0, 0.0, -0.32], [-1.594, 2.761, -0.32], [0.0, 1.841, 0.32], [-7.971, -0.92, 0.32], [-9.565, 1.841, 0.32], [-4.783, -0.92, 0.32], [-6.377, 1.841, 0.32], [-1.594, 4.602, 0.32], [-3.188, 1.841, 0.32], [0.0, 1.841, 2.277], [-7.971, -0.92, 2.277], [-9.565, 1.841, 2.277], [-4.783, -0.92, 2.277], [-6.377, 1.841, 2.277], [-1.594, 4.602, 2.277], [-3.188, 1.841, 2.277], [-9.565, 0.0, 2.917], [-6.377, 0.0, 2.917], [-7.971, 2.761, 2.917], [-3.188, 0.0, 2.917], [-4.783, 2.761, 2.917], [0.0, 0.0, 2.917], [-1.594, 2.761, 2.917], [-9.569, 0.032, 4.882], [-6.379, -0.016, 4.879], [-7.938, 2.796, 4.841], [-3.196, -0.02, 4.879], [-4.768, 2.739, 4.879], [-0.038, 0.027, 4.847], [-1.596, 2.746, 4.88], [0.01, 1.864, 5.525], [-7.992, -0.892, 5.526], [-9.569, 1.902, 5.554], [-4.784, -0.944, 5.523], [-6.37, 1.822, 5.48], [-1.606, 4.576, 5.504], [-3.178, 1.812, 5.54], [-4.773, -0.989, 7.472], [-3.191, 1.764, 7.494], [-1.524, 4.5, 7.491], [0.029, 1.764, 7.527], [0.194, 5.346, 7.751], [-8.194, 2.582, 7.704], [-4.834, 2.681, 8.095], [-6.461, 1.75, 7.455], [-3.148, -0.095, 8.166], [-6.368, -0.096, 8.149], [-1.59, 2.654, 8.214], [-9.606, -0.172, 8.413], [-8.028, -0.986, 7.547], [-9.559, 1.782, 8.816], [-3.184, -0.161, 10.089], [-4.839, 2.611, 10.005], [-1.625, 2.556, 10.174], [-6.199, 1.607, 10.9], [-6.332, -0.146, 10.094], [-9.722, -0.42, 10.401], [-9.603, 1.613, 10.718], [-7.899, -1.04, 11.108], [-3.277, 1.668, 10.69], [-4.726, -1.162, 10.976], [-0.207, 1.576, 11.105], [-7.894, 2.445, 11.333], [-1.942, 4.29, 11.228], [-11.207, 2.402, 11.394], [-0.191, 4.83, 13.526], [-7.219, 2.682, 13.618], [-4.69, 1.096, 13.328], [-8.514, 0.014, 13.743], [-3.614, 3.836, 13.638], [-1.05, 2.09, 13.738], [-6.235, -0.299, 15.695], [-2.536, 0.586, 15.748], [-10.023, -1.273, 15.836], [-7.411, 2.557, 16.529], [-11.124, 1.606, 16.541], [-3.723, 3.46, 16.535], [-8.367, -0.136, 18.089], [-0.973, 1.702, 18.096], [-4.675, 0.772, 18.086], [-9.525, 2.724, 18.909], [-2.082, 4.567, 18.873], [-5.814, 3.632, 18.894], [-8.464, -0.512, 20.987], [-0.98, 1.311, 20.981], [-4.712, 0.434, 21.023], [-11.018, 1.23, 20.967], [-3.577, 3.08, 20.899], [-7.321, 2.168, 21.016]]}}], "notes_on_the_results": {"notes": ["the search could add or remove atoms at the chemical potentials given, as if from a reservoir, and the interface energy includes what that gained; had the two crystals been their only source, with pure elements left over, the same cells would give 1.48 J/m², or less if those elements reacted in turn"]}, "run_times": ["structure search with the learned potential PET-MAD (162 atoms): 1,025 s on 16 vCPUs (AMD EPYC).", "r²SCAN relaxation in our DFT code (162 atoms): 773 s on 16 vCPUs (AMD EPYC).", "r²SCAN single point in our DFT code (162 atoms): 1,062 s on 16 vCPUs (AMD EPYC)."]}